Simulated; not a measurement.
{"material": "amorphous SiO₂/largely crystalline HfO₂ with an oxide layer of 50% Nd and 50% P", "family": "dipole layers between amorphous silica and largely crystalline hafnia", "design": {"dopant": "Nd", "codopant": "P", "share": 50}, "added_cations_1e14_per_cm2": {"Nd": 3.63, "P": 3.63}, "method": "Learned potentials made this structure. NEP89 quenched the two films, and PET-MAD relaxed them, and then, with every mass set to 25 u, melted the middle of the stack at 5000 K, held it at 3200 K for 4.5 ps, cooled it to 1400 K in 9 ps and then to 100 K, and relaxed it. r²SCAN in our DFT code at 500 eV (PAW, Γ point, dipole correction) then relaxed it for up to 12 steps, towards 0.12 eV/Å. Atoms tagged 0 stayed where the potentials put them, and those tagged 2 moved as one body. The undoped stacks' and crystalline oxides' values were calculated beforehand in our DFT code, with the same PAW files. A threshold shift is the vacuum step of a blank, which is the same stack with a layer of HfO₂, less this stack's. The learned potential is poor for open 4f shells, so it melted La in place of Nd, and only the DFT relaxation tells the two apart. There Nd is trivalent, with its 4f electrons held in the core, so their levels are left out of the gap. In trials with P alone, no chain of bonds joined the silica to the hafnia in 3 of 16 cells. The shift of such a cell is that of two separate faces with the oxide between them, and not of a bonded gate stack.", "check_against_measurements": "This method missed its check: for six elements, differences between mean shifts were 0.32 V off, where 0.25 was allowed and predicting no change gives 0.44. That supports a large change's direction, and not its size. The other quantities are unchecked. No measured shift was compared for Nd. No measured shift was compared for P.", "limits": "There is no silicon channel, gate metal or fixed charge, and the layer was put at the interface by hand. The potentials have no explicit long-range electrostatics. PET-MAD's energies favour large dipoles more than r²SCAN's do, so it probably exaggerates differences between layers. The slab's free faces can set its gap. The melt's height is fixed by an assumed volume for each oxide, which the added thickness mostly repeats.", "note": "This is one small glass. Its step scatters from glass to glass by 0.6 to 1.2 V, depending on the layer, so only the mean of many is a prediction. A state's shares are as our DFT code divides it among the atoms, and another division would give other shares.", "caution": "Some of these results are doubtful; see the notes after them.", "zero_of_the_shifts": "The blank only adds HfO₂ to HfO₂, which should shift nothing, yet its vacuum step lies 0.26 ± 0.05 V from that of the stack with no layer, for an unknown cause. So the zero of these shifts is unsure by about that much, and those from the blank were mostly more negative than the measured ones.", "threshold_shift_of_all_cells_V": {"mean": -0.519, "standard_error": 0.081, "cells": 128, "mean_from_the_stack_with_no_layer": -0.254}, "r2SCAN": {"vacuum_step_hafnia_less_silica_eV": 0.342, "slab_gap_eV": 4.264, "highest_filled_state_shares": {"Si": 0.0, "O": 0.95, "Hf": 0.05, "Nd": 0.0, "P": 0.0}, "lowest_empty_state_shares": {"Si": 0.01, "O": 0.47, "Hf": 0.36, "Nd": 0.15, "P": 0.01}, "threshold_shift_V": -0.738, "largest_force_left_eV_per_angstrom": 0.106, "dopants": {"Nd": {"effective_coordination_number": 5.95, "oxygen_bond_angstrom": 2.45, "share_of_its_oxygens_on_Si": 0.14, "share_of_its_oxygens_on_Hf": 0.73}, "P": {"effective_coordination_number": 3.91, "oxygen_bond_angstrom": 1.539, "share_of_its_oxygens_on_Si": 0.38, "share_of_its_oxygens_on_Hf": 0.38}}, "Si_O_Si_bridges": 43, "oxygens_on_one_Si": 11, "O_O_bonds": 0}, "structure_from_the_learned_potentials": {"cell_angstrom": [10.5, 10.5, 31.0], "elements": "Si O O Si Si Si Si O O Si Si O Si O O O O O O Si O O Si O O O O Si O Si O Si O O O O O O Si O O O Si O Si O Si Si O Si O Si Si O O Si O O O O O O O Si O Si O O O O O O O O O O Hf O O O O O O Hf Hf O Hf Hf Hf Hf O Hf O O Hf Hf Hf O O O O O O Hf Hf O O O O O O O Hf O O Hf O O O O O Hf O Hf O O O O O O O Hf O Hf O Hf Hf O O O Hf O Hf Hf O Nd O P P O O Nd O P O O O O P Nd O O O O Nd O O O", "tags": "111001111100101010001101100110101000101010111000011100101001101101110101111211211211111112111211211121221121112122111221211122121221121121112211111111111111111111111111", "positions_angstrom": [[9.477, 2.808, 11.501], [4.434, 4.371, 11.084], [3.537, 5.886, 12.968], [3.596, 3.694, 6.731], [5.059, 10.08, 8.551], [7.327, 6.041, 13.501], [0.779, 7.837, 14.266], [4.673, 8.418, 14.31], [8.563, 1.212, 11.659], [2.434, 6.62, 12.048], [6.963, 6.134, 8.318], [6.933, 4.547, 8.609], [9.144, 10.304, 11.14], [4.485, 0.013, 5.341], [6.084, 5.156, 13.016], [4.47, 0.942, 7.855], [0.342, 1.933, 10.929], [0.477, 1.61, 7.998], [4.698, 9.013, 7.403], [1.615, 8.083, 7.19], [2.4, 2.928, 15.814], [10.273, 5.894, 9.438], [4.222, 6.594, 6.684], [10.398, 4.23, 11.45], [8.161, 3.513, 10.765], [10.227, 4.294, 7.34], [6.672, 10.283, 8.718], [3.406, 9.472, 11.1], [4.277, 3.469, 13.772], [5.058, 1.201, 6.338], [8.579, 5.22, 14.127], [3.952, 9.093, 5.939], [9.902, 10.33, 9.755], [4.401, 7.62, 5.403], [2.312, 8.982, 5.981], [0.42, 6.954, 7.118], [1.164, 6.975, 12.984], [8.428, 6.353, 7.616], [4.247, 3.275, 9.876], [5.656, 6.439, 7.426], [2.958, 7.972, 11.351], [4.059, 3.789, 8.279], [1.846, 1.437, 11.18], [3.095, 2.272, 10.566], [7.185, 3.226, 9.52], [4.502, 2.638, 5.887], [7.608, 0.792, 7.819], [0.862, 3.185, 7.815], [8.03, 2.126, 8.69], [7.183, 7.776, 11.152], [9.763, 7.92, 14.688], [0.73, 4.881, 10.266], [9.959, 5.845, 7.856], [2.048, 3.235, 6.715], [7.918, 6.782, 12.185], [10.395, 0.1, 8.252], [6.888, 7.071, 9.715], [1.39, 3.783, 9.242], [3.802, 5.15, 6.083], [4.48, 9.594, 9.933], [2.148, 10.406, 10.718], [8.996, 0.065, 7.39], [0.613, 4.661, 14.364], [4.572, 4.632, 12.71], [0.916, 9.347, 7.991], [9.659, 4.027, 14.299], [5.727, 2.574, 9.871], [5.805, 8.2, 12.015], [6.688, 1.162, 6.502], [1.984, 5.687, 10.841], [2.917, 7.122, 7.599], [6.974, 6.984, 14.789], [6.344, 6.03, 22.775], [1.645, 5.906, 19.882], [1.409, 8.705, 20.472], [6.81, 0.26, 25.659], [8.093, 4.213, 20.488], [10.342, 0.615, 14.502], [8.74, 6.036, 24.019], [4.801, 8.128, 19.794], [6.479, 2.748, 15.318], [10.004, 3.996, 23.278], [8.373, 1.407, 17.196], [8.774, 1.192, 19.254], [8.584, 6.99, 16.161], [7.174, 5.994, 19.985], [1.118, 4.102, 19.273], [7.614, 3.354, 16.948], [0.131, 2.349, 22.236], [5.338, 5.836, 24.529], [9.26, 7.625, 21.868], [5.623, 2.352, 22.747], [8.34, 3.286, 18.83], [3.651, 9.428, 24.487], [5.59, 9.851, 20.728], [10.392, 5.905, 22.654], [7.677, 7.614, 23.313], [1.482, 0.895, 21.548], [0.332, 2.034, 19.052], [9.743, 10.144, 20.882], [6.722, 4.838, 25.503], [4.252, 1.366, 16.734], [0.442, 7.537, 23.783], [5.57, 9.879, 24.469], [5.604, 6.59, 20.987], [6.654, 8.349, 21.615], [7.484, 2.703, 23.57], [6.36, 3.233, 20.944], [4.022, 2.565, 21.443], [9.773, 5.195, 20.803], [2.062, 2.499, 23.404], [4.303, 5.188, 20.382], [2.814, 0.571, 23.232], [6.136, 7.907, 24.639], [8.143, 5.257, 16.866], [2.78, 7.398, 20.109], [2.417, 7.641, 17.906], [6.456, 0.292, 22.852], [4.696, 4.123, 23.506], [1.383, 3.583, 21.204], [3.584, 6.568, 25.031], [2.895, 3.995, 22.481], [3.581, 7.397, 22.041], [1.082, 0.063, 19.82], [8.619, 9.294, 23.93], [9.963, 0.828, 23.374], [10.026, 10.223, 18.474], [8.975, 2.423, 25.608], [1.596, 7.188, 15.608], [1.911, 5.662, 22.997], [4.531, 1.314, 24.056], [4.659, 3.309, 19.576], [2.876, 3.389, 18.771], [8.252, 0.952, 24.49], [7.32, 10.351, 19.726], [10.24, 9.348, 22.718], [8.376, 4.079, 24.704], [9.01, 2.37, 21.057], [4.012, 10.315, 21.769], [7.397, 7.965, 17.331], [2.534, 7.695, 23.787], [1.529, 9.626, 23.535], [4.491, 3.215, 15.828], [1.896, 4.817, 15.875], [1.497, 9.318, 13.914], [7.903, 1.238, 14.364], [5.659, 3.534, 17.744], [4.081, 0.412, 17.908], [5.312, 9.171, 13.173], [4.577, 9.55, 17.462], [1.692, 1.095, 12.866], [8.737, 8.306, 19.571], [4.184, 10.008, 12.452], [0.69, 0.029, 13.399], [10.282, 9.904, 12.306], [1.213, 9.455, 16.548], [2.577, 0.364, 18.354], [0.7, 4.573, 17.353], [1.245, 8.034, 17.006], [5.162, 7.542, 16.464], [3.917, 5.18, 16.107], [10.361, 7.489, 17.452], [4.843, 0.939, 19.172], [9.307, 2.908, 13.154], [0.627, 1.412, 16.751], [9.304, 3.092, 15.579], [6.421, 10.101, 13.6], [8.063, 9.122, 11.081]]}, "structure_after_r2SCAN": {"cell_angstrom": [10.5, 10.5, 31.0], "elements": "Si O O Si Si Si Si O O Si Si O Si O O O O O O Si O O Si O O O O Si O Si O Si O O O O O O Si O O O Si O Si O Si Si O Si O Si Si O O Si O O O O O O O Si O Si O O O O O O O O O O Hf O O O O O O Hf Hf O Hf Hf Hf Hf O Hf O O Hf Hf Hf O O O O O O Hf Hf O O O O O O O Hf O O Hf O O O O O Hf O Hf O O O O O O O Hf O Hf O Hf Hf O O O Hf O Hf Hf O Nd O P P O O Nd O P O O O O P Nd O O O O Nd O O O", "tags": "111001111100101010001101100110101000101010111000011100101001101101110101111211211211111112111211211121221121112122111221211122121221121121112211111111111111111111111111", "positions_angstrom": [[9.491, 2.786, 11.475], [4.517, 4.432, 11.023], [3.595, 5.896, 12.923], [3.596, 3.694, 6.731], [5.059, 10.08, 8.551], [7.484, 6.02, 13.435], [0.89, 7.886, 14.139], [4.829, 8.428, 14.308], [8.561, 1.244, 11.552], [2.502, 6.621, 11.982], [6.963, 6.134, 8.318], [6.933, 4.547, 8.609], [9.159, 10.331, 11.114], [4.485, 0.013, 5.341], [6.181, 5.221, 12.949], [4.47, 0.942, 7.855], [0.374, 1.934, 10.885], [0.477, 1.61, 7.998], [4.698, 9.013, 7.403], [1.615, 8.083, 7.19], [2.629, 3.0, 15.76], [10.283, 5.896, 9.434], [4.222, 6.594, 6.684], [10.418, 4.224, 11.445], [8.185, 3.546, 10.755], [10.227, 4.294, 7.34], [6.672, 10.283, 8.718], [3.477, 9.496, 11.142], [4.39, 3.503, 13.685], [5.058, 1.201, 6.338], [8.739, 5.162, 13.994], [3.952, 9.093, 5.939], [9.959, 10.314, 9.752], [4.401, 7.62, 5.403], [2.312, 8.982, 5.981], [0.42, 6.954, 7.118], [1.21, 6.978, 12.879], [8.428, 6.353, 7.616], [4.284, 3.297, 9.87], [5.656, 6.439, 7.426], [3.047, 7.984, 11.331], [4.059, 3.789, 8.279], [1.88, 1.478, 11.173], [3.128, 2.322, 10.574], [7.199, 3.232, 9.527], [4.502, 2.638, 5.887], [7.608, 0.792, 7.819], [0.862, 3.185, 7.815], [8.03, 2.126, 8.69], [7.251, 7.78, 11.13], [9.883, 8.002, 14.575], [0.744, 4.887, 10.265], [9.959, 5.845, 7.856], [2.048, 3.235, 6.715], [8.041, 6.788, 12.12], [10.395, 0.1, 8.252], [6.898, 7.076, 9.702], [1.39, 3.783, 9.242], [3.802, 5.15, 6.083], [4.508, 9.606, 9.937], [2.22, 10.437, 10.766], [8.996, 0.065, 7.39], [0.813, 4.602, 14.19], [4.679, 4.681, 12.648], [0.916, 9.347, 7.991], [9.844, 3.99, 14.195], [5.746, 2.564, 9.862], [5.901, 8.215, 12.011], [6.688, 1.162, 6.502], [2.029, 5.689, 10.784], [2.917, 7.122, 7.599], [7.158, 6.964, 14.732], [6.727, 6.049, 22.511], [2.115, 5.941, 19.742], [1.697, 8.783, 20.306], [7.192, 0.284, 25.393], [8.453, 4.199, 20.29], [10.449, 0.585, 14.527], [9.122, 6.061, 23.753], [5.132, 8.068, 19.496], [6.705, 2.887, 15.143], [10.386, 4.02, 23.012], [8.396, 1.4, 16.953], [9.04, 1.235, 18.989], [8.775, 7.084, 16.084], [7.499, 5.947, 19.754], [1.404, 4.21, 19.063], [7.842, 3.456, 16.793], [0.532, 2.387, 22.013], [5.719, 5.861, 24.263], [9.639, 7.636, 21.591], [6.001, 2.38, 22.506], [8.685, 3.328, 18.6], [4.032, 9.452, 24.221], [5.925, 9.828, 20.47], [10.783, 5.932, 22.382], [8.058, 7.639, 23.047], [1.822, 0.908, 21.273], [0.651, 2.104, 18.725], [10.038, 10.192, 20.622], [7.104, 4.862, 25.237], [4.554, 1.38, 16.501], [0.824, 7.562, 23.517], [5.952, 9.903, 24.203], [5.925, 6.55, 20.74], [7.03, 8.334, 21.304], [7.866, 2.727, 23.303], [6.739, 3.125, 20.654], [4.365, 2.462, 21.243], [10.18, 5.171, 20.493], [2.444, 2.524, 23.138], [4.662, 5.028, 20.393], [3.196, 0.596, 22.966], [6.517, 7.931, 24.373], [8.404, 5.34, 16.751], [3.098, 7.53, 19.895], [2.641, 7.725, 17.718], [6.837, 0.316, 22.586], [5.078, 4.148, 23.24], [1.768, 3.59, 20.944], [3.965, 6.592, 24.765], [3.295, 4.044, 22.184], [3.972, 7.425, 21.784], [1.346, 0.12, 19.57], [9.0, 9.318, 23.664], [10.344, 0.852, 23.108], [10.279, 10.316, 18.213], [9.356, 2.448, 25.342], [1.731, 7.238, 15.453], [2.292, 5.687, 22.73], [4.912, 1.338, 23.789], [4.947, 3.228, 19.403], [3.192, 3.471, 18.584], [8.634, 0.976, 24.224], [7.623, 10.365, 19.464], [10.632, 9.38, 22.445], [8.758, 4.103, 24.438], [9.414, 2.378, 20.792], [4.358, 10.249, 21.51], [7.595, 8.037, 17.25], [2.915, 7.72, 23.521], [1.91, 9.651, 23.269], [4.739, 3.293, 15.73], [2.147, 4.906, 15.65], [1.61, 9.349, 13.743], [8.066, 1.193, 14.539], [5.908, 3.605, 17.569], [4.364, 0.42, 17.666], [5.451, 9.2, 13.176], [4.829, 9.555, 17.236], [1.713, 1.18, 12.856], [8.988, 8.399, 19.389], [4.297, 10.026, 12.469], [0.746, 0.069, 13.356], [10.293, 9.982, 12.294], [1.464, 9.518, 16.345], [2.856, 0.41, 18.1], [1.046, 4.88, 17.188], [1.454, 8.11, 16.842], [5.38, 7.51, 16.365], [4.174, 5.29, 15.962], [10.569, 7.624, 17.346], [5.129, 0.93, 18.931], [9.406, 2.808, 13.136], [1.031, 1.42, 16.549], [9.583, 3.118, 15.541], [6.569, 10.123, 13.594], [8.11, 9.132, 11.034]]}, "notes_on_the_results": {"known_limit": "Where our DFT code holds a lanthanide's 4f shell in the core, it uses pslibrary's PAW files with an added f projector. That projector was set by agreement with VASP, so a repeat in VASP isn't wholly independent. "}, "run_times": ["melt and quench of 2 cells with the learned potential PET-MAD, 64 runs (168 atoms): 2,090 to 5,038 s each on 4 vCPUs (AMD EPYC, Intel Xeon).", "r²SCAN relaxation in our DFT code, 128 runs (168 atoms): 156 to 801 s each on 16 vCPUs (AMD EPYC, Intel Xeon).", "HSE06 single point in our DFT code, 4 runs (168 atoms): 459 to 855 s each on 16 vCPUs (AMD EPYC, Intel Xeon)."]}